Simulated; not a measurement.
{"formula": "BaNd2ZnO5", "space_group": "I4/mcm", "property": "electric field gradients and quadrupole couplings", "method": {"name": "r²SCAN", "program": "our DFT code", "known_error": "In our tests on 74 crystals, 83 quadrupole couplings of various elements lay typically 10% from the measured ones, and within 25% four times in five, though small ones can be far off."}, "notes": ["The gradients are for atoms at rest. Vzz is the tensor's principal value of largest size. A coupling is the size of eQVzz/h, for the isotope's tabulated quadrupole moment Q (Stone, IAEA, INDC(NDS)-0833, 2021). A site's number counts its element's sites in the structure's order.", "Any hyperfine field from the 4f moments of Nd is left out.", "The remaining notes are on the crystal's structure and ground state.", "Nd is calculated as trivalent, with its 4f electrons held in the core, so their moment and levels are left out. Its PAW file is pslibrary's, regenerated with an added f projector that was set by agreement with VASP.", "The gap in r²SCAN is usually too narrow, but the 4f levels that are left out, above all Pr's and Tb's, can really lie inside a wide gap, and make the real one narrower still."], "structure": {"cell": {"a": 6.771, "c": 11.561}, "sites": [["Ba", "4a", 0, 0, 0.25], ["Nd", "8h", 0.1726, 0.6726, 0], ["Zn", "4b", 0, 0.5, 0.25], ["O", "4c", 0, 0, 0], ["O", "16l", 0.1442, 0.6442, 0.3687]], "relaxed_in": "r²SCAN", "starting_structure": "a measured one from the Crystallography Open Database"}, "values": {"sites": {"Ba": {"Vzz_1e21_V_per_m2": -7.22, "asymmetry": 0.0, "isotope": "137Ba", "quadrupole_coupling_size_MHz": 41.2, "highest_NQR_line_MHz": 20.6}, "Nd": {"Vzz_1e21_V_per_m2": null}, "Zn": {"Vzz_1e21_V_per_m2": -6.19, "asymmetry": 0.0, "Vzz_axis": "along c", "isotope": "67Zn", "quadrupole_coupling_size_MHz": 18.3, "highest_NQR_line_MHz": 5.48}, "O1": {"Vzz_1e21_V_per_m2": -0.97, "asymmetry": 0.0, "isotope": "17O", "quadrupole_coupling_size_MHz": 0.602, "highest_NQR_line_MHz": 0.181}, "O2": {"Vzz_1e21_V_per_m2": 3.09, "asymmetry": 0.01, "isotope": "17O", "quadrupole_coupling_size_MHz": 1.91, "highest_NQR_line_MHz": 0.573}}}, "ground_state": {"method": "r²SCAN", "program": "our DFT code", "energy_above_hull_meV_per_atom": 0, "magnetic_order_without_4f_moments": "none"}, "notes_on_the_results": {"notes": ["In 10²¹ V/m², Vzz comes out as +7.24 (asymmetry 0.12) at Nd. That isn't given as a value, since the 4f electrons are frozen as a round shell, which leaves out their own gradient."]}, "run_times": {"this_property": ["Our DFT code, r²SCAN single point with electric field gradients (18 atoms, 144 k-points): 9 s on 4 vCPUs (AMD EPYC)."]}}